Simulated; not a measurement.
{"property": "capture of carriers at a defect's level", "host": "monoclinic HfO₂", "formula": "HfO2", "space_group": "P2_1/c", "defect": "an interstitial Ni", "symbol": "Ni_i", "level": "(+3/+2)", "series": ["Capture at the levels of Ni_i in monoclinic HfO₂", "Capture at the (+3/+2) level of Ni_i in monoclinic HfO₂, alone and with a neighbouring defect", "Capture at the (+3/+2) level of interstitials in monoclinic HfO₂", "Capture at the (+3/+2) level of interstitial Ni, in several hosts"], "method": "Every value is calculated by DFT, and not measured, in our plane-wave PAW DFT code. Each is under its method's name: the screened hybrid HSE06; DD-r²SCAN, which is r²SCAN with a share of 1/ε∞ = 0.22 of unscreened exact exchange; the middle-range hybrid HISS; or plain r²SCAN, whose gap is too narrow. The cell has 144 sites, on r²SCAN's lattice, with one mean-value k-point and smooth cutoffs centred on 510 eV (HSE06 and HISS) and 540 eV (DD-r²SCAN and r²SCAN). Each charge's start came from a search of many sites, shapes and spins in r²SCAN and HSE06. HSE06 relaxed those starts. To find two states that a downhill path joins, one charge's structure is then given the other charge and relaxed. Each method relaxed both states at those spins, and followed each along the line through the minima, with closed shells kept unpolarised. Lower electronic states were searched for at both minima's structures, and not at the other points. The points take a looser SCF tolerance than the default, which moved a test's energy by under 0.2 meV. Where the carrier leaves its orbital on the defect, the difference of the two curves is extended as a straight line. Levels have Kumagai and Oba's correction (Phys. Rev. B 89, 195205), and count from that method's own band edges. The ions beyond the cell are added, as a second vibration that a point charge displaces, to the relaxation energies, Huang–Rhys factors, light, barriers and cross-sections. Cross-sections follow Alkauskas, Yan and Van de Walle (Phys. Rev. B 90, 075202), on each method's anharmonic curves. All take HSE06's electron–phonon coupling with the bands within 26 meV of the edge, uncorrected for the cell's charge, and a point charge's Sommerfeld factor at HSE06's harmonic mean mass. That analysis is by our own code. There is no spin–orbit coupling, dispersion term, vibrational entropy or narrowing of the gap by vibrations.", "lab_check": {"result": "This kind missed most of the marks that were set before it was compared with measurements. Only its levels passed. The figures are HSE06's, mostly for Si, Ge and GaN, and no gate oxide or silicon nitride was checked.", "levels": "Passed in HSE06 and DD-r²SCAN, and missed in the other two. 55 of 57 were found, and missed by 0.13 eV on average (10% of the gap), and by up to 0.67. DD-r²SCAN's missed by 0.13, HISS's by 0.18 and r²SCAN's by 0.28. Differences within a host missed by 0.14 eV, which is 90% of their mean size, though those over 0.2 eV had the right sign in 93% of pairs. The only three in oxides (Ga₂O₃ and ZnO) were all about 0.4 eV too shallow (34 to 71% of their depth). HSE06's gaps of GaN and AlN are 8% too narrow, and the other hybrids' 5 to 16% too wide. Oxides' gaps may be further off.", "relaxation_energies": "Missed. 20 were too large by 0.17 eV on average (53% of the measured mean), as an offset and not a factor, and the other hybrids' were larger still. In GaN about 0.07 eV of that comes from how the measured ones are defined. Changes within a host were good to 28%, and those over 0.1 eV had the right sign in 96% of pairs. Ten phonon energies were 37% too low, largely as they leave out the ions beyond the cell.", "light": "Missed. All 16 energies were too low, by 0.45 eV on average (17%; DD-r²SCAN's missed by 12% and HISS's by 11%) and by up to 1.3 in ZnO, though changes over 0.2 eV within a host all had the right sign. Ten widths in GaN were within 11% on average, but their order was unreliable.", "cross_sections": "Missed badly. 30 of 44 got a value. The 16 that release under three times their relaxation energy were off by a median factor of 10, and by up to 10⁵. The other 14 were off by a median factor of about 6,000, and by up to 10¹⁰ or more, nearly all too low, as were all 7 at attractive centres.", "barriers": "Missed. The cross-sections' own had a value for only 11, which missed by 0.02 eV on average, or as much as their size. Of the 16 classical barriers on the curves, 8 were under 0.1 eV, and the rest were 0.12 to 2.3 eV. So a high barrier or a small cross-section here doesn't show that the real capture is slow."}, "known_error": "A random sample, of 69 levels of 25 defects, was repeated in HSE06 in a cell about twice as large, at one k-point. In gaps over 2 eV the levels moved by 0.3% of the gap on average, the relaxation energies by 1.5% of their mean and the barriers by 5% of theirs. In narrower gaps those were 1.3%, 7% and 27%, the last mostly in a few cases. Cross-sections typically moved under twofold, but at worst by over 10⁵ (in Ge). By the later, fuller set of those repeats, about one in nine distances between the minima, and one in seven Huang–Rhys factors, moved by 10% or more. Searching 26 crossings in all coordinates changed their barriers by about 20% of their mean, and lowered 5 by over 0.1 eV. In a small cell, VASP's HSE06 repeated 172 sums of the two relaxation energies to 0.3% of their mean in the wider gaps, and to 0.5% in the narrower. In one more it ended in another electronic state, and was 55% higher. A barrier that rests on an extended curve is rough. Searching 47 defects again, with three times the random moves, found a state that was over 0.1 eV lower at 5 of their 154 stable charges (3%), all in oxides.", "definitions": "Q is the mass-weighted distance along the straight line from the higher charge's minimum (x = 0) to the lower's (x = 1). A charge's relaxation energy is its energy at the other's structure above its own minimum. Its phonon energy is from the cell's curvature along Q about that minimum, and its Huang–Rhys factor counts the phonons in its relaxation. A barrier on the curves is the least classical energy at which the two states meet, with the carrier at its band's edge. Tunnelling or a crossing off the line can make a real activation energy far lower, and a repulsive centre's field adds to it. Marcus's is (released − λ)²/4λ, for the mean relaxation energy λ, where the two are within twofold. A capture is inverted if it releases more than the final charge's relaxation energy. Light's energies are vertical ones, between the level and that band's edge. They're given where they lie in the gap and both charges keep the carrier on the defect, and don't show that it glows. A width is at half height, for a Gaussian. It takes one vibration along the line for all those in the cell, and so is narrower than they would give wherever soft and stiff ones both take part. A cross-section is for direct capture by many phonons alone, into one final structure, and is the coefficient over √(3kT/m), with the density-of-states mass. It leaves out capture through excited or hydrogen-like states, other vibrations, Auger capture and light, so a real one can be far larger. The carrier is taken to be in its band, though many oxides trap holes by themselves. A host's atom between the sites, with an empty site beside it, has sometimes just swung aside by about 1 Å, with its bonds whole. A small v is a vacancy.", "notes_with_values_in_HSE06_unless_they_name_another_method": ["In this host HSE06 traps a hole with no defect, about 0.11 eV from its band's edge. So a defect binds one only by as much as its level is deeper than that.", "Some of these results are doubtful; see the notes after them."], "band_gap_eV": {"HSE06": 5.72, "DD-r²SCAN": 6.58, "HISS": 6.58, "r²SCAN": 4.59}, "level_above_valence_band_eV": {"HSE06": 0.5, "DD-r²SCAN": 1.07, "HISS": 0.8, "r²SCAN": 0.04}, "distance_between_the_minima_u½Å": {"HSE06": 2.44, "DD-r²SCAN": 2.31, "HISS": 2.21, "r²SCAN": 2.59}, "longest_move_of_an_atom_Å": {"HSE06": 0.21, "DD-r²SCAN": 0.16, "HISS": 0.15, "r²SCAN": 0.24}, "part_of_each_relaxation_energy_from_ions_beyond_the_cell_eV": 0.28, "states": [{"charge": 3, "net_spin_μB": 1, "structure_in_HSE06": "One Ni lies between the sites, with 4 O at 1.82 to 1.83 Å and 2 Hf at 2.56 to 2.61 Å.", "relaxation_is_a_rough_one_from_an_extended_curve_in": "r²SCAN", "relaxation_energy_eV": {"HSE06": 0.82, "DD-r²SCAN": 0.85, "HISS": 0.88, "r²SCAN": 0.74}, "phonon_energy_meV": {"HSE06": 27, "DD-r²SCAN": 29, "HISS": 32, "r²SCAN": 23}, "Huang_Rhys_factor": {"HSE06": 23.0, "DD-r²SCAN": 23.0, "HISS": 22.0, "r²SCAN": 23.0}}, {"charge": 2, "net_spin_μB": 0, "structure_in_HSE06": "One Ni lies between the sites, with 4 O at 1.84 to 1.85 Å and 2 Hf at 2.52 Å.", "relaxation_energy_eV": {"HSE06": 0.98, "DD-r²SCAN": 0.95, "HISS": 0.97, "r²SCAN": 0.95}, "phonon_energy_meV": {"HSE06": 32, "DD-r²SCAN": 33, "HISS": 35, "r²SCAN": 30}, "Huang_Rhys_factor": {"HSE06": 25.0, "DD-r²SCAN": 23.0, "HISS": 23.0, "r²SCAN": 25.0}}], "electron_capture": {"reaction": "Ni_i(+3) + e⁻ → Ni_i(+2)", "centre": "attractive", "energy_released_eV": {"HSE06": 5.22, "DD-r²SCAN": 5.51, "HISS": 5.78, "r²SCAN": 4.54}, "barrier_on_the_curves_eV": {"HSE06": "over 2.5", "DD-r²SCAN": "over 2.5", "HISS": "over 2.5", "r²SCAN": "over 2.5"}, "Marcus's_barrier_eV": {"HSE06": "over 2.5", "DD-r²SCAN": "over 2.5", "HISS": "over 2.5", "r²SCAN": "over 2.5"}, "emitted_light_eV": {"HSE06": 4.24, "DD-r²SCAN": 4.56, "HISS": 4.81, "r²SCAN": 3.59}, "its_width_at_0_K_eV": {"HSE06": 0.51, "DD-r²SCAN": 0.51, "HISS": 0.52, "r²SCAN": 0.5}, "absorbed_light_that_frees_the_carrier_eV": {"DD-r²SCAN": 6.36}, "doubts_on_the_cross_section": "In HSE06 the capture releases over three times its relaxation energy, where one vibration gives far too little, and other routes usually take over. The coupling is that of one of several orbitals of nearly the same energy, so the carrier's own may differ. An attractive centre often captures much faster through its hydrogen-like states.", "direct_multiphonon_cross_section_at_300_K_cm²": {"HSE06": "under 1e-24", "DD-r²SCAN": "under 1e-24", "HISS": "under 1e-24", "r²SCAN": "under 1e-24"}, "in_HSE06": {"coupling_eV_per_u½Å": 0.018, "coupling_taken_at": "Ni_i(+2)", "Sommerfeld_factor_at_300_K": 31.0}}, "hole_capture": {"reaction": "Ni_i(+2) + h⁺ → Ni_i(+3)", "centre": "repulsive", "energy_released_eV": {"HSE06": 0.5, "DD-r²SCAN": 1.07, "HISS": 0.8, "r²SCAN": 0.04}, "barrier_rests_on_an_extended_curve_in": "r²SCAN", "barrier_on_the_curves_eV": {"HSE06": 0.04, "DD-r²SCAN": 0.02, "HISS": 0.0}, "Marcus's_barrier_eV": {"HSE06": 0.04, "DD-r²SCAN": 0.01, "HISS": 0.0, "r²SCAN": 0.19}, "emitted_light_eV": {"DD-r²SCAN": 0.22}, "absorbed_light_that_frees_the_carrier_eV": {"HSE06": 1.48, "DD-r²SCAN": 2.02, "HISS": 1.77, "r²SCAN": 0.99}, "doubts_on_the_cross_section": "With the coupling at Ni_i(+2) instead, HSE06 gives 2.4e-20 cm². A point charge overstates the repulsion of so heavy or weakly screened a carrier.", "direct_multiphonon_cross_section_at_300_K_cm²": {"HSE06": 2e-21, "DD-r²SCAN": 4.7e-21, "HISS": 5.3e-21, "r²SCAN": 7.6e-24}, "its_range_among_the_hybrids_in_decades": 0.4, "in_HSE06": {"coupling_eV_per_u½Å": 0.0065, "coupling_taken_at": "Ni_i(+3)", "Sommerfeld_factor_at_300_K": 6.9e-06, "coefficient_at_300_K_cm³_per_s": 1.3e-14, "cross_section_cm²": {"150 K": 4.9e-23, "450 K": 1.2e-20}, "its_activation_energy_near_300_K_eV": 0.12}}, "agreement_between_methods": {"the_level_lies": {"in the gap's lower half": "HSE06, DD-r²SCAN, HISS and r²SCAN"}, "the_lower_barrier_on_the_curves_is": {"the hole's": "HSE06, DD-r²SCAN, HISS and r²SCAN"}, "the_electron's_capture_is": {"inverted": "HSE06, DD-r²SCAN, HISS and r²SCAN"}, "the_hole's_capture_is": {"not inverted": "HSE06, HISS and r²SCAN", "inverted": "DD-r²SCAN"}, "range_of_λ_among_the_hybrids_as_percent_of_its_mean": 3}, "atoms_in_HSE06": {"orbital_that_takes_the_carrier": "By Löwdin's projections at x = 0.5 and one k-point, which can make like atoms differ, it has 81% on Ni1 (mostly d) and 6% on O5 (mostly p), and 1% on the half of the atoms that is furthest from the defect.", "bonds_and_near_distances_that_change_most_Å_from_+3_to_+2": ["Hf4–O5 2.350 → 2.152", "O6–Hf5 2.263 → 2.152", "Hf2–Ni1 2.612 → 2.525", "Hf1–O4 2.220 → 2.164", "Hf3–O2 2.191 → 2.144", "O3–Hf2 2.208 → 2.165"], "columns": "atom | place at x = 0, in Å from the defect's middle | move to x = 1, in Å | moments at x = 0 and 1, in μB | Bader charges likewise", "nearest_atoms": ["Ni1 | 0.00 0.00 0.00 | -0.06 -0.04 -0.01 | 0.93 0.00 | 1.36 1.00", "O1 | -0.54 1.56 0.77 | 0.02 0.01 -0.01 | -0.02 0.00 | -1.25 -1.29", "O2 | 0.42 -1.60 -0.78 | -0.02 -0.04 -0.01 | -0.02 0.00 | -1.25 -1.29", "O3 | -0.02 -0.81 1.64 | -0.02 -0.03 0.02 | -0.02 0.00 | -1.25 -1.30", "O4 | -0.08 0.76 -1.67 | 0.00 0.00 -0.01 | -0.02 0.00 | -1.25 -1.30", "O5 | 2.12 1.12 -0.11 | 0.18 0.10 -0.05 | 0.08 0.00 | -1.38 -1.41", "Hf1 | 1.88 -0.29 -1.72 | -0.04 0.04 0.06 | 0.00 0.00 | 2.72 2.72", "Hf2 | -1.99 0.20 1.68 | 0.03 -0.02 -0.04 | 0.00 0.00 | 2.73 2.72", "O6 | -2.32 -1.24 0.12 | -0.11 -0.06 0.02 | 0.04 0.00 | -1.40 -1.41", "Hf3 | -1.34 -2.87 -1.10 | 0.00 0.00 0.01 | 0.00 0.00 | 2.78 2.77", "Hf4 | 3.86 2.36 -1.10 | 0.01 0.00 0.00 | 0.01 0.00 | 2.77 2.77", "Hf5 | -3.98 -2.43 1.08 | -0.01 -0.01 0.00 | 0.00 0.00 | 2.78 2.77"]}, "curves_in_HSE06": {"columns": "x | Q in u½Å | the cell's energy in eV above its own minimum, of Ni_i(+3) | of Ni_i(+2). Brackets mark a point that the curve leaves out, as one charge's electrons are changing their state there or before it, and a dash one that wasn't obtained.", "points": ["-2.08 | -5.08 | 2.658 | 6.479", "-1.58 | -3.86 | 1.432 | 4.486", "-1.06 | -2.59 | 0.613 | 2.854", "-0.52 | -1.26 | 0.141 | 1.560", "0.00 | 0.00 | 0.000 | 0.695", "0.25 | 0.61 | 0.033 | 0.396", "0.50 | 1.22 | 0.132 | 0.179", "0.75 | 1.83 | 0.300 | 0.046", "1.00 | 2.44 | 0.540 | 0.000", "1.44 | 3.51 | 1.156 | 0.150", "1.87 | 4.56 | (1.477) | 0.618", "2.29 | 5.58 | – | 1.423", "2.70 | 6.59 | – | 2.630"]}, "host_crystal": {"primitive_cell_Å": ["5.1136 0.0000 -0.0068", "0.0000 5.1816 0.0000", "-0.8647 0.0000 5.2237"], "supercell_matrix": [[-1, 2, -1], [1, 2, 1], [2, -1, -1]], "nearest_image_Å": 12.4, "means_over_directions_in_r²SCAN": {"optical_permittivity": 4.55, "static_permittivity": 17.6, "mean_longitudinal_optical_phonon_meV": 83}, "masses_of_one_band_and_valley_in_HSE06": {"electron": {"density_of_states": 1.6, "harmonic_mean": 1.3}, "hole": {"density_of_states": 3.1, "harmonic_mean": 2.7}}}, "notes_on_the_results": {"notes_with_values_in_HSE06_unless_they_name_another_method": ["With no defect, this host traps two holes in HSE06 as an O–O bond, and this level is little deeper than that, if at all. "]}, "run_times": ["HSE06 relaxation and search for lower electronic states in our DFT code, 3 runs (145 atoms): 36 to 99 s each on one H100.", "HSE06 in our DFT code: both charges' relaxations, the points of both curves, and the searches for lower electronic states (145 atoms): 375 s on one H100.", "HSE06 relaxation of the perfect supercell, and band edges in the primitive cell, in our DFT code (144 atoms): 19 s on one H200.", "HSE06 electron–phonon couplings with the band edges in our DFT code (145 atoms): 193 s on one H100.", "DD-r²SCAN in our DFT code: both charges' relaxations, the points of both curves, and the searches for lower electronic states (145 atoms): 522 s on one H100.", "DD-r²SCAN relaxation of the perfect supercell, and band edges in the primitive cell, in our DFT code (144 atoms): 17 s on one H200.", "HISS in our DFT code: both charges' relaxations, the points of both curves, and the searches for lower electronic states (145 atoms): 442 s on one H100.", "HISS relaxation of the perfect supercell, and band edges in the primitive cell, in our DFT code (144 atoms): 49 s on one H200.", "r²SCAN in our DFT code: both charges' relaxations, the points of both curves, and the searches for lower electronic states (145 atoms): 1,001 s on 32 vCPUs (AMD EPYC).", "r²SCAN relaxation of the perfect supercell, and band edges in the primitive cell, in our DFT code (144 atoms): 20 s on 32 vCPUs (AMD EPYC)."]}